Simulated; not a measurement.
{"formula": "Ta5Se8", "space_group": "C2/m", "property": "surface energy and work function", "of": {"face": "(2 0 -1)", "terminations": ["Ta, with Se at 1.19 Å beneath it as cut", "Se, with 2 Se at 0.30 Å beneath it as cut"]}, "method": {"name": "r²SCAN on a slab", "program": "dft", "known_error": "In our r²SCAN tests on four faces of Fe and Ni, work functions were 0.25 to 1.0 eV too low, and Fe's mean surface energy matched measurement; other magnets' are untested."}, "notes": ["The slab was started in the crystal's magnetic order, and no other was tried at the face.", "The surface stress is rough: in our test on one face of a metal, it went from 0.8 to 1.9 N/m with the mesh and the thickness.", "The moments are sizes, for each element's outermost atoms, however deep those lie. Each is within a sphere whose radius is about 0.4 of its atom's shortest bond, so a change in that bond at the face changes the value by that alone.", "The cut breaks 6.7 Ta–Se (2.63 to 2.64 Å) and 2.2 Ta–Ta (3.18 Å) bonds per nm², for the two new faces together.", "The slab's two sides differ, so its energy and stress are their means, and any pair of numbers is in the order of the terminations.", "The slab is bare and stoichiometric. A learned potential (PET-OMat) chose its cut and starting positions, from which r²SCAN relaxed it, with its middle held. A reconstruction may have been missed, and no other thickness was tried.", "The values leave out spin–orbit coupling.", "The remaining notes are on the crystal's structure and ground state.", "The magnetic orders were compared without spin–orbit coupling, which is strong on Ta, and can change which is lowest.", "r²SCAN can give a metal moments that are too large, or that the real one lacks, and can choose the wrong order."], "values": {"mean_surface_energy_J_per_m2": 0.76, "work_function_eV": [3.57, 5.37], "mean_tensile_surface_stress_averaged_over_directions_N_per_m": -0.6, "outer_atoms_move_out_from_slab_middle_A": [{"Ta": -0.54}, {"Se": 0.01}], "moment_within_spheres_of_topmost_atoms_μB": [{"Ta": 0.68}, {"Ta": 0.06}], "their_moment_within_spheres_in_the_crystal_μB": [{"Ta": 0.56}, {"Ta": 0.02}]}, "structure": {"cell": {"a": 12.376, "b": 7.289, "c": 8.609, "beta": 134.56}, "sites": [["Ta", "2a", 0, 0, 0], ["Ta", "4h", 0, 0.3072, 0.5], ["Ta", "4i", 0.2866, 0, 0.0652], ["Se", "4i", 0.0112, 0, 0.3175], ["Se", "4i", 0.427, 0, 0.6617], ["Se", "8j", 0.2061, 0.2571, 0.1721]], "relaxed_in": "r²SCAN", "starting_structure": "a guess, made by putting other elements into another crystal's structure, and relaxing or resizing it with learned potentials", "slab": {"atoms": 26, "thickness_A": 12.4, "surface_cell": {"a": 7.14, "b": 7.14, "gamma": 61.4}}}, "ground_state": {"method": "r²SCAN", "program": "dft", "energy_above_hull_meV_per_atom": 31, "magnetic_order": "antiferromagnetic"}, "notes_on_the_results": {"notes": ["Another cut of this face gives 0.64 J/m²."]}, "run_times": {"this_property": ["The learned potential PET-OMat, first guess at the structure, which DFT may not use (26 atoms): 13 s on 4 vCPUs (Intel Xeon).", "The learned potential PET-OMat, screening and relaxations of candidate slabs, 3 runs (at most 96 atoms): from 71 s (1 face) to 3.0 min (10 faces) on 16 vCPUs, summing to 5.5 min.", "r²SCAN relaxation in a fixed cell, 6 runs (spin-polarised, cell with vacuum): from 2.5 min (52 atoms, 15 k-points, 8 steps) to 15 min (52 atoms, 18 k-points, 10 steps) on 16 vCPUs, summing to 51 min.", "r²SCAN single point, 8 runs (spin-polarised): from 2.6 min (26 atoms, 64 k-points, cell with vacuum) to 20 min (52 atoms, 240 k-points) on 16 vCPUs (Intel Xeon), summing to 55 min.", "Together these used 30 vCPU-hours.", "These runs were for 4 cuts of its faces together."]}}